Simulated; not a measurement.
{"formula": "ZrTiO4", "space_group": "P1", "property": "Seebeck coefficient against doping and temperature", "of": {"carriers": "electrons"}, "method": {"name": "Boltzmann equation at a constant relaxation time, on r²SCAN's bands with spin–orbit coupling", "program": "The DFT code and BoltzTraP2 26.3.1", "known_error": "In our only tests with gaps over 1 eV in r²SCAN, on three oxides and TiCoSb, whose gaps reach 2.2 eV, it fell short of all 14 measured coefficients, typically by a third. Our checks add no k-points between the lines that a note describes, so a value can occasionally be off by several times what they show, above all where many bands cross near an edge, as in a supercell."}, "notes": ["Each mass is that of one parabolic band with as many electrons and the same conductivity or Seebeck coefficient.", "While one sign of carrier conducts, the coefficient depends on how the relaxation time changes with energy, and not on its length. The second set of values has scattering in proportion to the density of states, which in doped crystals missed measurements by more, nearly always falling short, and sometimes had the wrong sign.", "Doping only moves the Fermi level in the static crystal's bands, which is crude at 10²¹ per cm³. Phonon drag and polarons are left out, and whether the crystal can be so doped or so heated isn't calculated.", "The remaining notes are on the crystal's structure and ground state.", "In a wide-gap oxide of Ti, V, Nb, Ta, Mo or W, the gap in r²SCAN is typically 0 to 15% below the measured edge of absorption, by our tests."], "caution": "Some of these results are doubtful; see the notes after them.", "values": {"net_doping_per_cm3": [1e+18, 1e+19, 1e+20, 1e+21], "seebeck_coefficient_microvolt_per_K": {"300 K": [-727, -528, -330, -127], "600 K": [-776, -577, -378, -180], "900 K": [-810, -611, -413, -215]}, "seebeck_coefficient_with_scattering_by_density_of_states_microvolt_per_K": {"300 K": [-730, -532, -334, -132], "600 K": [-766, -568, -369, -165], "900 K": [-793, -594, -396, -195]}, "seebeck_coefficient_by_axis_microvolt_per_K": {"best conducting": {"300 K": [-727, -529, -330, -125], "600 K": [-765, -567, -368, -166], "900 K": [-793, -595, -396, -196]}, "second": {"300 K": [-734, -535, -340, -183], "600 K": [-883, -685, -488, -297], "900 K": [-904, -706, -507, -306]}, "third": {"300 K": [-664, -465, -267, -82], "600 K": [-779, -581, -385, -210], "900 K": [-880, -682, -485, -302]}}, "conductivity_over_relaxation_time_1e18_per_ohm_m_s": {"300 K": [0.004, 0.04, 0.4, 3.5], "600 K": [0.0029, 0.029, 0.29, 2.6], "900 K": [0.0023, 0.023, 0.22, 2.1]}, "conductivity_over_relaxation_time_by_axis_1e18_per_ohm_m_s": {"best conducting": {"300 K": [0.011, 0.11, 1.1, 10], "600 K": [0.008, 0.08, 0.79, 7.0], "900 K": [0.0058, 0.058, 0.57, 5.2]}, "second": {"300 K": [0.00061, 0.0061, 0.059, 0.49], "600 K": [0.00077, 0.0077, 0.077, 0.83], "900 K": [0.00097, 0.0097, 0.097, 1.0]}, "third": {"300 K": [0.00014, 0.0014, 0.013, 0.075], "600 K": [7.6e-05, 0.00075, 0.0074, 0.063], "900 K": [6.9e-05, 0.00069, 0.0069, 0.067]}}, "fermi_level_above_the_conduction_band_bottom_eV": {"300 K": [-0.17, -0.11, -0.05, 0.03], "600 K": [-0.38, -0.26, -0.14, -0.01], "900 K": [-0.61, -0.43, -0.25, -0.06]}, "conductivity_mass_in_electron_masses": {"300 K": [7.1, 7.1, 7.1, 7.9], "600 K": [9.6, 9.6, 9.7, 11], "900 K": [12, 12, 13, 14]}, "seebeck_mass_in_electron_masses": {"300 K": [6.1, 6.1, 6.0, 4.9], "600 K": [4.4, 4.4, 4.4, 4.0], "900 K": [3.9, 3.9, 3.8, 3.7]}, "highest_power_factor_over_relaxation_time_1e10_W_per_m_K2_s": {"300 K": 6.7, "600 K": 8.6, "900 K": 9.6}, "doping_at_that_power_factor_per_cm3": {"300 K": 5e+20, "600 K": 9e+20, "900 K": 1e+21}, "seebeck_coefficient_at_that_power_factor_microvolt_per_K": {"300 K": -189, "600 K": -190, "900 K": -215}, "gap_of_these_bands_eV": 3.18}, "structure": {"cell": {"a": 4.911, "b": 5.388, "c": 10.003, "alpha": 94.71, "beta": 92.35, "gamma": 91.24}, "sites": [["Zr", "1a", 0, 0, 0], ["Zr", "1a", 0.0196, 0.0174, 0.5008], ["Zr", "1a", 0.4355, 0.5022, 0.0041], ["Zr", "1a", 0.9476, 0.577, 0.7198], ["Ti", "1a", -0.0239, 0.5894, 0.2366], ["Ti", "1a", 0.4733, 0.4774, 0.4781], ["Ti", "1a", 0.4938, 0.1166, 0.7422], ["Ti", "1a", 0.521, 0.0763, 0.2339], ["O", "1a", 0.177, 0.6934, 0.8918], ["O", "1a", 0.2146, 0.665, 0.3951], ["O", "1a", 0.2295, 0.8801, 0.6532], ["O", "1a", 0.177, 0.332, 0.1395], ["O", "1a", 0.2722, 0.8297, 0.145], ["O", "1a", 0.2344, 0.1976, 0.8783], ["O", "1a", 0.237, 0.3633, 0.6153], ["O", "1a", 0.3112, 0.1639, 0.3842], ["O", "1a", 0.6568, 0.1757, 0.0735], ["O", "1a", 0.6657, 0.4201, 0.8334], ["O", "1a", 0.7238, 0.2316, 0.594], ["O", "1a", 0.7102, 0.4109, 0.3192], ["O", "1a", 0.7397, 0.9183, 0.8191], ["O", "1a", 0.7392, 0.7098, 0.5561], ["O", "1a", 0.7993, 0.9163, 0.3145], ["O", "1a", 0.7855, 0.6845, 0.081]], "relaxed_in": "r²SCAN", "starting_structure": "a calculated one from the Materials Project"}, "ground_state": {"method": "r²SCAN", "program": "dft", "energy_above_hull_meV_per_atom": 21, "magnetic_order": "none"}, "notes_on_the_results": {"notes": ["The electrons are so heavy that they may hop rather than move in bands, which the calculation assumes.", "The bands have a gap of 3.18 eV, against a gap of 3.19 eV without spin–orbit coupling.", "Within 0.3 eV of their bottom, the conduction bands have minima at Γ (one valley), at a point near k = (0.15, 0.04, −0.44) (2 valleys, 0.14 eV higher), at the zone-boundary point k = (0.5, −0.5, 0.5) (one valley, 0.24 eV higher) and at the zone-boundary point k = (0, 0, 0.5) (one valley, 0.28 eV higher). Here k is in the reciprocal axes of the conventional cell. Valleys with a barrier of under 15 meV between them count as one. Where two bands cross, the interpolation can make the crossing look like a valley.", "The sums count the calculated bands' states within 1.2 eV of the band edges, with BoltzTraP2's limit on the Fermi function's argument (fd._FD_XMAX) set to 60. For the second set, our script finds the mean squared velocity at each energy in bins of 0.005 meV, on up to eight randomly shifted k-meshes.", "BoltzTraP2 interpolated the bands from 626 k-points that symmetry leaves distinct, and misses further points near the edges by about 1 meV. The crystal's lattice planes lie up to 10.0 Å apart, so each k-point near a band edge was put on a line of 12 across the zone, at right angles to those planes. As a check, the sums were repeated with lines of half as many, and with a Fourier series that is smoother from one line to the next, each time with other random shifts. That changes the given tables of Seebeck coefficients and conductivities by 2% or less, with a coefficient's size taken as at least 86 μV/K and at most 500.", "The values without an axis are for grains of all orientations side by side. In so low a symmetry the axes are the conductivity's principal ones, which are found anew at each doping and temperature. It can conduct under 5% as well along the second and along the third as it does at best, so the coefficient there is of little use.", "The highest power factor is sought among the dopings of 10¹⁷ to 10²¹ per cm³ that give the coefficient the carriers' own sign, and leave the Fermi level within 0.5 eV of the gap. At 900 K it is still rising at one of those limits.", "The remaining notes are on the crystal's structure and ground state.", "The crystal's relaxation moved far from the starting structure.", "Another structure of this formula, one from Alexandria in space group P2/c, lies 17 meV per atom below the crystal."]}, "run_times": {"this_property": ["r²SCAN+SOC single point with band energies, 2 runs (24 atoms, 40 k-points): 2.1 min (bands at 76 k-points) and 2.7 min (bands at 146 k-points) on 16 vCPUs (Intel Xeon).", "r²SCAN+SOC single point with band energies, 3 runs (24 atoms, 40 k-points): from 3.0 min to 5.1 min (both of those: bands at 147 k-points) on 16 vCPUs (Intel Xeon), summing to 12 min.", "BoltzTraP2, band interpolation and Boltzmann transport, 3 runs (24 atoms, 48 bands): from 47 s (314 irreducible k-points) to 60 s (626 irreducible k-points) on 4 vCPUs (AMD EPYC), summing to 2.8 min.", "BoltzTraP2, band interpolation and search for valleys (24 atoms, 48 bands, 190 irreducible k-points): 2 s on 4 vCPUs (Intel Xeon).", "Together these used 4.5 vCPU-hours."]}}